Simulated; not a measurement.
{"formula": "La6Co13Tl", "space_group": "I4/mcm", "property": "magnetic ground state among collinear orders", "method": {"name": "r²SCAN", "program": "dft", "known_error": "On metals of V to Ni other than oxides and halides in our tests, it told rightly whether a magnet has a net moment or is an antiferromagnet in 82 of 96, made strong magnets' net moments 14% too large on average, and gave moments to 13 of 22 that have no magnetic order. Its competing phases and elements may have used any of our builds. Put on one zero, their energies agreed within 0.13 meV per atom in nine of ten, but about one magnetic run in fifty ended in another state."}, "notes": ["The moments are spins alone, and a site's is that within a sphere whose radius is about 0.4 of its atom's shortest bond.", "A label such as La1 counts that element's sites, in the structure's order.", "The values with spin–orbit coupling rest on a further run, with no atom moved and the spins started along c. All the others leave it out.", "Moments that are too large can reverse the polarisation's sign, as they do in iron.", "r²SCAN puts the magnetic metals Cr, Fe and Co too low in energy beside many of their compounds, so one that has been made can seem unstable, most of all where that element is among its competing phases.", "In our tests r²SCAN made most magnetic metals' net moments too large, a few by over half. A weak moment can be several times too large, and even a large one may not be real."], "caution": "Some of these results are doubtful; see the notes after them.", "values": {"magnetic_order": "ferromagnetic", "kind_of_order_is_decided_in_this_method": true, "net_moment_μB_per_formula_unit": 20.5, "magnetisation_T": 0.63, "site_moments_μB": {"La1": -0.27, "La2": -0.05, "Co1": 1.57, "Co2": 1.85, "Co3": 1.89, "Co4": 1.88, "Tl": -0.06}, "spin_polarisation_at_fermi_level_percent": -22, "with_spin_orbit": {"sizes_of_spin_moments_μB": {"La": {"from": 0.05, "to": 0.26}, "Co": {"from": 1.56, "to": 1.88}}, "net_spin_moment_μB_per_formula_unit": 20.48}, "without_it_on_the_same_k_points": {"sizes_of_spin_moments_μB": {"La": {"from": 0.05, "to": 0.27}, "Co": {"from": 1.56, "to": 1.88}}, "net_spin_moment_μB_per_formula_unit": 20.47}, "list_of_orders": [{"order": "parallel spins", "energy_meV_per_magnetic_atom": 0}, {"order": "spins opposed in none of the Co1–Co2 pairs at 2.36 Å, none of the Co1–Co4 pairs at 2.41 Å, none of the Co1–Co3 pairs at 2.42 Å, none of the Co2–Co4 pairs at 2.44 Å and all of the Co3–Co3 pairs at 8.18 Å", "energy_meV_per_magnetic_atom": 11.5}, {"order": "spins opposed in none of the Co1–Co2 pairs at 2.36 Å, none of the Co1–Co4 pairs at 2.41 Å, half of the Co1–Co3 pairs at 2.42 Å, none of the Co2–Co4 pairs at 2.44 Å and all of the Co3–Co3 pairs at 8.18 Å", "energy_meV_per_magnetic_atom": 109}, {"order": "spins opposed in all of the Co1–Co2 pairs at 2.36 Å, all of the Co1–Co4 pairs at 2.41 Å, all of the Co1–Co3 pairs at 2.42 Å, all of the Co2–Co4 pairs at 2.44 Å and all of the Co3–Co3 pairs at 8.18 Å (0.9 to 1.8 μB on Co)", "energy_meV_per_magnetic_atom": 222}]}, "structure": {"cell": {"a": 7.926, "c": 24.272}, "sites": [["La", "8f", 0, 0, 0.1033], ["La", "16l", 0.1581, 0.6581, 0.1824], ["Co", "4d", 0, 0.5, 0], ["Co", "16k", 0.0641, 0.2091, 0], ["Co", "16l", 0.112, 0.612, 0.4145], ["Co", "16l", 0.1794, 0.6794, 0.0544], ["Tl", "4a", 0, 0, 0.25]], "relaxed_in": "r²SCAN", "starting_structure": "a calculated one from the Materials Project"}, "ground_state": {"method": "r²SCAN", "program": "dft", "energy_above_hull_meV_per_atom": 15}, "notes_on_the_results": {"notes": ["By their coarse meshes of k-points, the list's energies can be several meV off.", "The polarisation is averaged over about 0.1 eV, and is negative since it favours the minority spin.", "The opposed moments on La are too small to count in the order's name, and over 0.5 μB they would make it ferrimagnetic.", "This is the lowest state found from 29 collinear starts. The list's distances and energies, per Co, are from rougher runs with fewer k-points, on the structure relaxed from parallel spins. With the two compared states relaxed and with the full k-points, the best other state lies 10.3 meV per Co higher. The list leaves out further states, from +210 up."]}}